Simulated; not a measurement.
{"formula": "Fe11O12", "space_group": "P-1", "property": "altermagnetism and spin splitting", "method": {"name": "r²SCAN+U (U = 2.5 eV on Fe)", "program": "dft", "known_error": "Its classing of a given order agreed with a second analysis for all 137 antiferromagnets in our tests, so it is as sure as the calculated order and structure."}, "notes": ["In the calculated order, spins are parallel out to 2.91 Å, and opposed in all of the Fe3–Fe4 pairs at 2.94 Å and in none of the Fe3–Fe6 pairs at 2.94 Å. An element's sites are numbered as they come in the structure. The real crystal's pattern can be another.", "The remaining notes are on the crystal's structure and ground state.", "In our tests on oxides, the gap in r²SCAN with a U missed measured ones by 0.5 eV on average, and was about as often too wide as too narrow.", "r²SCAN+U can choose the wrong magnetic order, or give one to a crystal that really has none."], "caution": "The crystal's structure or ground state is in some doubt; see the notes after the results.", "values": {"is_altermagnet": false, "largest_spin_moment_within_a_sphere_μB": 3.88}, "structure": {"cell": {"a": 6.153, "b": 6.776, "c": 6.714, "alpha": 72.2, "beta": 63.88, "gamma": 76.33}, "sites": [["Fe", "1a", 0, 0, 0], ["Fe", "2i", 0.0908, 0.3165, 0.1711], ["Fe", "2i", 0.1719, 0.6724, 0.3316], ["Fe", "2i", 0.2678, 0.9974, 0.4784], ["Fe", "2i", 0.3375, 0.3247, 0.6823], ["Fe", "2i", 0.4074, 0.6807, 0.8423], ["O", "2i", 0.0568, 0.6566, 0.0777], ["O", "2i", 0.0848, 0.9947, 0.2646], ["O", "2i", 0.2276, 0.3453, 0.4137], ["O", "2i", 0.2946, 0.6639, 0.5949], ["O", "2i", 0.3824, 0.9866, 0.7466], ["O", "2i", 0.4549, 0.358, 0.9158]], "relaxed_in": "r²SCAN+U (U = 2.5 eV on Fe)", "starting_structure": "a calculated one from the Materials Project"}, "ground_state": {"method": "r²SCAN+U", "program": "dft", "energy_above_hull_meV_per_atom": 40, "magnetic_order": "antiferromagnetic"}, "notes_on_the_results": {"notes": ["It isn't an altermagnet, since a translation takes one spin's atoms to the other's, which makes the two spins' bands the same at every k-point. None of the orders that were searched is one.", "The remaining notes are on the crystal's structure and ground state.", "The lowest calculated mixture of competing phases rests on the fitted energy of Fe, with which that metal's compounds are usually off by 0.1 eV for each of its atoms, and seldom by over 0.3. Alloys and other metal-rich compounds of Fe are left out in r²SCAN+U, and one of them might lower the mixture."]}}